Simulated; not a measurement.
{"formula": "La2Cu2Si3", "space_group": "Cmcm", "property": "Bader charges", "method": {"name": "r²SCAN, with Bader's analysis of the density", "program": "our DFT code", "known_error": "In our tests on over 100 crystals, our DFT code's and VASP's mean charges of an element differed by 0.01 e in the median, and by about 0.3 e at most, in perchlorates, where our DFT code's match a calculation with all the electrons."}, "notes": ["Sites are numbered by element in the order of the structure's list, and are given only where an element's atoms differ by 0.05 e or more.", "A Bader charge is not an oxidation state: in a salt it's usually smaller, and in an alloy it also counts how the atoms share the space.", "Our own script averages the atoms' charges, and gives any maximum of the density on a bond between two like atoms of a non-metal or metalloid to those atoms.", "Electrons between the atoms, as in an electride, count as an atom's unless the density has a maximum there."], "values": {"mean_charges_e": {"La": 1.42, "Cu": -0.22, "Si": -0.8}, "charges_of_unlike_sites_e": {"La1": 1.39, "La2": 1.45}, "mean_basin_volumes_Å3": {"La": 21.4, "Cu": 15.2, "Si": 21.2}}, "structure": {"cell": {"a": 4.447, "b": 18.252, "c": 6.745}, "sites": [["La", "4c", 0, 0.0518, 0.25], ["La", "4c", 0, 0.8368, 0.25], ["Cu", "8f", 0, 0.3181, 0.5674], ["Si", "4c", 0, 0.2214, 0.25], ["Si", "8f", 0, 0.4407, 0.0735]], "relaxed_in": "r²SCAN", "starting_structure": "a calculated one from the Alexandria database"}, "ground_state": {"method": "r²SCAN", "program": "our DFT code", "energy_above_hull_meV_per_atom": 86, "magnetic_order": "none"}, "run_times": {"this_property": ["Our DFT code, r²SCAN single point with Bader charges (14 atoms, 360 k-points): 20 s on 16 vCPUs (AMD EPYC)."]}}